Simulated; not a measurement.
{"formula": "BaAgInTe3", "space_group": "P2_1/m", "property": "infrared spectrum", "method": {"name": "r²SCAN+rVV10, from the harmonic vibrations at Γ and the Born charges, with the response to a field in r²SCAN", "program": "dft", "known_error": "In our tests of r²SCAN on 200 measured infrared and Raman lines of 41 crystals, half of the frequencies were within 1.6% and nine in ten within 7%, soft ones worst, but no intensity was compared with a measurement."}, "notes": ["By symmetry, the optical modes are 12Ag + 6Bg, seen in Raman spectra alone; and 5Au + 10Bu, seen in infrared spectra alone.", "Only a few kinds of bond are examined in naming a mode's motion, so it may also stretch others.", "The lines are at their harmonic, transverse frequencies. Stability away from Γ wasn't calculated. Intensities are areas, averaged over directions and for a mole of the formula as it's written. A relative one has the largest as 100, and is null where symmetry forbids the line. Brackets give the direction of the field that is absorbed. Only the main shares of the kinetic energy are given.", "The values leave out spin–orbit coupling.", "The remaining notes are on the crystal's structure and ground state.", "r²SCAN+rVV10 puts Cu's and Ag's filled d levels too high, so such a compound's gap is typically 0.6 to 1.1 eV too narrow, and can close.", "With spin–orbit coupling a gap in r²SCAN+rVV10 is usually too narrow, so it needn't be nearer the real one than the gap without."], "values": {"infrared_active_lines": 15, "strongest_line_cm-1": 129, "its_intensity_km_per_mol": 192, "total_intensity_km_per_mol": 805, "highest_polar_longitudinal_frequency_cm-1": 187, "lines": [{"frequency_cm-1": 33, "symmetry": "Ag", "relative_intensity": null, "raman_active": true, "kinetic_energy": "Te 63%, Ba 21%"}, {"frequency_cm-1": 35, "symmetry": "Au (∥ b)", "relative_intensity": 0, "raman_active": false, "kinetic_energy": "Ag 44%, Te 38%, In 18%"}, {"frequency_cm-1": 39, "symmetry": "Bg", "relative_intensity": null, "raman_active": true, "kinetic_energy": "Te 57%, Ba 38%"}, {"frequency_cm-1": 39, "symmetry": "Bu (⊥ b)", "relative_intensity": 2, "raman_active": false, "kinetic_energy": "Te 48%, Ag 39%"}, {"frequency_cm-1": 40, "symmetry": "Ag", "relative_intensity": null, "raman_active": true, "kinetic_energy": "Te 39%, Ba 29%, In 19%"}, {"frequency_cm-1": 45, "symmetry": "Bu (⊥ b)", "relative_intensity": 3, "raman_active": false, "kinetic_energy": "Te 79%"}, {"frequency_cm-1": 45, "symmetry": "Bg", "relative_intensity": null, "raman_active": true, "kinetic_energy": "In 57%, Te 42%"}, {"frequency_cm-1": 51, "symmetry": "Au (∥ b)", "relative_intensity": 0, "raman_active": false, "kinetic_energy": "Te 57%, In 23%, Ba 16%"}, {"frequency_cm-1": 52, "symmetry": "Ag", "relative_intensity": null, "raman_active": true, "kinetic_energy": "Te 48%, Ag 20%, In 19%"}, {"frequency_cm-1": 59, "symmetry": "Ag", "relative_intensity": null, "raman_active": true, "kinetic_energy": "Te 64%, In 18%, Ag 15%"}, {"frequency_cm-1": 66, "symmetry": "Bu (⊥ b)", "relative_intensity": 9, "raman_active": false, "kinetic_energy": "Ag 43%, Te 33%"}, {"frequency_cm-1": 68, "symmetry": "Bg", "relative_intensity": null, "raman_active": true, "kinetic_energy": "Te 72%, Ag 27%"}, {"frequency_cm-1": 71, "symmetry": "Bu (⊥ b)", "relative_intensity": 24, "raman_active": false, "kinetic_energy": "Ba 63%, Ag 20%"}, {"frequency_cm-1": 73, "symmetry": "Ag", "relative_intensity": null, "raman_active": true, "kinetic_energy": "Ba 58%, Te 27%"}, {"frequency_cm-1": 85, "symmetry": "Ag", "relative_intensity": null, "raman_active": true, "kinetic_energy": "Ba 42%, Ag 36%, Te 17%"}, {"frequency_cm-1": 86, "symmetry": "Bu (⊥ b)", "relative_intensity": 14, "raman_active": false, "kinetic_energy": "Ba 57%, Te 26%"}, {"frequency_cm-1": 90, "symmetry": "Ag", "relative_intensity": null, "raman_active": true, "kinetic_energy": "Ag 85%", "motion": "stretches Ag–Te"}, {"frequency_cm-1": 91, "symmetry": "Au (∥ b)", "relative_intensity": 13, "raman_active": false, "kinetic_energy": "Ba 53%, Te 38%"}, {"frequency_cm-1": 94, "symmetry": "Bg", "relative_intensity": null, "raman_active": true, "kinetic_energy": "Ba 59%, Te 31%"}, {"frequency_cm-1": 106, "symmetry": "Au (∥ b)", "relative_intensity": 45, "raman_active": false, "kinetic_energy": "Te 59%, Ag 28%", "motion": "stretches Ag–Te"}, {"frequency_cm-1": 111, "symmetry": "Ag", "relative_intensity": null, "raman_active": true, "kinetic_energy": "Te 84%", "motion": "stretches Ag–Te"}, {"frequency_cm-1": 113, "symmetry": "Bu (⊥ b)", "relative_intensity": 26, "raman_active": false, "kinetic_energy": "Te 63%, Ag 30%", "motion": "stretches Ag–Te"}, {"frequency_cm-1": 121, "symmetry": "Bu (⊥ b)", "relative_intensity": 32, "raman_active": false, "kinetic_energy": "Te 69%, Ag 22%", "motion": "stretches Ag–Te"}, {"frequency_cm-1": 121, "symmetry": "Ag", "relative_intensity": null, "raman_active": true, "kinetic_energy": "Te 77%, Ba 16%"}, {"frequency_cm-1": 125, "symmetry": "Bu (⊥ b)", "relative_intensity": 64, "raman_active": false, "kinetic_energy": "Te 80%"}, {"frequency_cm-1": 129, "symmetry": "Ag", "relative_intensity": null, "raman_active": true, "kinetic_energy": "Te 91%"}, {"frequency_cm-1": 129, "symmetry": "Au (∥ b)", "relative_intensity": 100, "raman_active": false, "kinetic_energy": "Te 56%, In 44%", "motion": "stretches In–Te"}, {"frequency_cm-1": 131, "symmetry": "Bg", "relative_intensity": null, "raman_active": true, "kinetic_energy": "Ag 61%, Te 36%", "motion": "stretches Ag–Te"}, {"frequency_cm-1": 137, "symmetry": "Bg", "relative_intensity": null, "raman_active": true, "kinetic_energy": "Te 61%, In 35%", "motion": "stretches In–Te"}, {"frequency_cm-1": 172, "symmetry": "Bu (⊥ b)", "relative_intensity": 39, "raman_active": false, "kinetic_energy": "In 58%, Te 41%", "motion": "stretches In–Te"}, {"frequency_cm-1": 175, "symmetry": "Ag", "relative_intensity": null, "raman_active": true, "kinetic_energy": "In 58%, Te 42%", "motion": "stretches In–Te"}, {"frequency_cm-1": 177, "symmetry": "Bu (⊥ b)", "relative_intensity": 48, "raman_active": false, "kinetic_energy": "In 55%, Te 43%", "motion": "stretches In–Te"}, {"frequency_cm-1": 180, "symmetry": "Ag", "relative_intensity": null, "raman_active": true, "kinetic_energy": "In 57%, Te 42%", "motion": "stretches In–Te"}]}, "structure": {"cell": {"a": 8.819, "b": 4.626, "c": 10.461, "beta": 98.12}, "sites": [["Ag", "2e", 0.086, 0.25, 0.4691], ["Ba", "2e", 0.3681, 0.25, 0.2303], ["In", "2e", 0.2154, 0.25, 0.805], ["Te", "2e", 0.3929, 0.25, 0.6085], ["Te", "2e", 0.697, 0.25, 0.0396], ["Te", "2e", 0.9113, 0.25, 0.6885]], "relaxed_in": "r²SCAN+rVV10", "starting_structure": "a calculated one from the Alexandria database"}, "ground_state": {"method": "r²SCAN+rVV10", "program": "dft", "energy_above_hull_meV_per_atom": 56, "magnetic_order": "none"}, "notes_on_the_results": {"notes": ["The Born charges, as means over directions and each element's atoms, are 0.99 for Ag, 2.94 for Ba, 2.79 for In and −2.24 for Te. A line's dipole needn't follow from the mean Born charges, since their principal values run from 2.10 to 3.19 for In and from −3.74 to −1.20 for Te."]}, "run_times": {"this_property": ["r²SCAN+rVV10 finite-difference Γ-point phonons with their ground state (12 atoms, 96 k-points): 4.1 min on 16 vCPUs (Intel Xeon).", "r²SCAN DFPT permittivity and Born charges with their ground state (12 atoms, 96 k-points, further k-points of its own for the field's response): 3.8 min on 16 vCPUs (Intel Xeon).", "Together these used 2.1 vCPU-hours."]}}